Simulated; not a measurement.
{"step": "SiClF* → SiCl* + F*", "face": "NiSi(010)", "about": "Part of a network of reactions for the thermal atomic layer deposition of NiSi on itself. The slab was cut from the crystal at rev-vdW-DF2's lattice (a = 5.156, b = 3.364, c = 5.600 Å), and is 6.7 Å thick, with its lowest 40% of atoms held and Ni and Si outermost. In rev-vdW-DF2 its surface energy is 16% above that of the lowest face that was tried, (111), at chemical potentials midway between those of the film's equilibria with its two neighbouring solids. In rev-vdW-DF2's tests of this slab with Cl, CO and an adatom, a finer k-mesh than the energies' moved an energy of adsorption by up to 0.01 eV (0.9%), a wider cell (where the site was the same) by 0.05 eV (3.9%), and more held layers by 0.03 eV (2.3%), where the percentages are of those energies' mean size. Large adsorbates in the wide cell also shift the top atoms sideways, by up to 0.5 Å, which those tests don't cover. ", "method": "Plane-wave PAW DFT in our DFT code. rev-vdW-DF2 made the structures and vibrations, from starts that learned potentials proposed, and r²SCAN+rVV10, optB88-vdW and RPBE are single points on those structures. optB88-vdW is close kin to rev-vdW-DF2, so their agreement shows little, and RPBE has no dispersion, so it binds large fragments too weakly. A star marks what is adsorbed. Each fragment is alone in its cell on a clean face, where a film that grows is crowded and rough. Energies are electronic, with no zero-point energy unless they say so. The slab is Ni40Si40, with its lowest 32 atoms held, in a cell of 1.16 nm² by 22.5 Å, with a dipole correction. Its k-mesh is 2×2 shifted for structures and 3×3 shifted for energies, which are extrapolated from a Gaussian smearing of 0.2 eV. Each energy had a search for lower electronic states. rev-vdW-DF2's also tested for a magnet, and the other methods have spin only where it found one. Wavenumbers are with the slab held still, so by the reduced mass the stretch of a bond to one of its atoms is too low, by up to about half where that atom is much the lighter. Reactants and products are each at their lowest found, and apart, from runs that aren't among those timed here. Atoms count as bonded within 1.22 times the sum of their covalent radii plus 0.1 Å, and hollows of different stacking aren't told apart.", "search": "The learned potential PET-MAD began 18 scans and 40 guesses with the bonds half made, and refined the lowest, which it also tried at 24 other places. Another learned potential climbed from 32 copies of the lowest tops. DFT tried 1 of the lowest paths, and a lower one may exist. Moves between sites and conformers are taken to be faster than the step. One calculator jumped between all these structures, which is the likely cause of any warning on its trajectory's energy.", "known_errors": ["Against 15 barriers of small molecules on Ru, Rh, Ir and NiAl, derived from measurements (three are those of functionals that match molecular beams, one of them RPBE), the mean absolute error was 0.41 eV (46% of the mean size) in rev-vdW-DF2, 0.50 (55%) in r²SCAN+rVV10, 0.35 (39%) in optB88-vdW and 0.16 (18%) in RPBE. On average rev-vdW-DF2 put the 7 from the gas 0.56 eV (77%) too low, the 5 splittings on the surface 0.29 eV (31%) too low and the 3 recombinations 0.28 eV (22%) too high. In rev-vdW-DF2, 29 differences between them of over 0.2 eV (0.87 on average) were 58% off, and 86% had the right sign. So rev-vdW-DF2 missed our pass mark (0.2 eV and 25%, with differences under 50% off and 85% right in sign). RPBE met it. Trends between faces are barely tested. No measured case had a halogen, a precursor or a large ligand, or was on Mo or a silicide.", "A random 162 steps were searched again on PET-MAD alone, about three times as hard and from another seed. In rev-vdW-DF2 its top was over 0.1 eV lower (about 14% of a typical barrier) in 24, and that much higher in 11. Only 10 of the lower ones were converged saddles that lead to the products, and those were at most 0.5 eV lower.", "As a test of the program alone, VASP made r²SCAN+rVV10 single points on the same structures for 1099 steps of smaller fragments without spin. Its barriers differed from our DFT code's by a mean 0.004 eV (0.6% of their mean size), and by at most 0.03."], "outcome": "The top is a saddle that was converged on DFT's forces, with a negative curvature along its mode. DFT relaxations from its two sides gave the structures before and after it. Those could stop at 0.05 eV/Å, so either may be a shelf and no true minimum.", "top_above_the_reactants_eV": {"rev-vdW-DF2": 0.38, "r²SCAN+rVV10": 0.48, "optB88-vdW": 0.39, "RPBE": 0.33, "range": "0.15 eV, 38% of their mean size (0.10 eV without RPBE)"}, "reaction_energy_eV": {"rev-vdW-DF2": -0.3, "r²SCAN+rVV10": -0.28, "optB88-vdW": -0.27, "RPBE": -0.41, "range": "0.14 eV, 44% of their mean size (0.03 eV without RPBE)", "signs": "agree"}, "rates": {"about": "By transition-state theory, at kT/h over the highest in free energy of the top and the two sides, with no tunnelling, diffusion or count of equivalent paths. Where two fragments meet, a constant is per site, and is to be multiplied by both coverages. The adsorbate's atoms vibrate harmonically on a rigid slab, with imaginary modes and those under 50 cm⁻¹ raised to that, which understates the entropy of what is loosely bound.", "°C": [200, 300, 400], "forward": {"rev-vdW-DF2_zero_point_change_to_the_top_eV": -0.02, "rev-vdW-DF2_prefactor_over_the_top_at_300_°C_per_s": "3.1e+12", "log10_rate_constant_per_s": {"rev-vdW-DF2": [8.6, 9.3, 9.8], "r²SCAN+rVV10": [7.6, 8.4, 9.1], "optB88-vdW": [8.5, 9.2, 9.7], "RPBE": [9.1, 9.7, 10.1], "range": [1.5, 1.3, 1.0], "range_without_RPBE": [1.0, 0.9, 0.7]}}, "backward": {"rev-vdW-DF2_zero_point_change_to_the_top_eV": 0.0, "rev-vdW-DF2_prefactor_over_the_top_at_300_°C_per_s": "1.5e+12", "log10_rate_constant_per_s": {"rev-vdW-DF2": [4.9, 6.2, 7.1], "r²SCAN+rVV10": [4.1, 5.5, 6.5], "optB88-vdW": [5.1, 6.4, 7.2], "RPBE": [4.2, 5.6, 6.6], "range": [1.0, 0.9, 0.7], "range_without_RPBE": [1.0, 0.9, 0.7]}}}, "in_rev-vdW-DF2": {"apart": {"SiClF*": "Si to 2 Si; Cl to 1 Ni", "F*": "F to 1 Si", "SiCl*": "Si to 2 Ni and 2 Si"}, "along_the_path": {"before": {"eV_against_the_top_on_the_structures_mesh": -0.07, "parting_F1–Si2_Å": 1.64, "bonded": "Si to 1 Ni and 2 Si"}, "top": {"eV_against_the_top_on_the_structures_mesh": 0.0, "parting_F1–Si2_Å": 1.72, "bonded": "F to 1 Si; Si to 1 Ni and 2 Si"}, "after": {"eV_against_the_top_on_the_structures_mesh": -0.74, "parting_F1–Si2_Å": 3.34, "bonded": "F to 1 Si; Si to 2 Ni and 2 Si"}}, "at_the_top": {"bonds_to_the_slab_Å": {"F1–Si(s)": [2.26], "Si2–Ni(s)": [2.27], "Si2–Si(s)": [2.36, 2.7]}, "own_bonds_Å": {"F1–Si2": 1.72, "Si2–Cl3": 2.07}, "bader_charge_e": -0.16, "bader_charges_e": {"F1": -0.87, "Si2": 1.44, "Cl3": -0.73}, "work_function_eV": {"clean": 5.01, "with_it": 5.27}, "d_band_centre_of_the_bonded_atoms_when_clean_eV": -1.77, "largest_move_of_a_slab_atom_Å": 0.18, "wavenumbers_cm-1": "57i 64 110 139 165 249 328 534 591", "structure_Å": "F1 0.00 0.00 1.89; Si2 -0.52 1.59 1.49; Cl3 -0.72 2.44 3.37; Si(s) -0.91 -0.55 -0.10; Si(s) 1.27 2.21 0.08; Ni(s) -2.21 1.26 0.00"}}, "run_times": ["a search for a fragment's poses with the learned potential PET-MAD (83 atoms): 411 s on 16 vCPUs (AMD EPYC).", "a search for a step's saddles with the learned potential PET-MAD (83 atoms): 1,912 s on 16 vCPUs (Intel Xeon).", "rev-vdW-DF2 search for a saddle and its ends in our DFT code, with the learned potential PET-MAD choosing the steps (83 atoms): 603 s on 16 vCPUs (Intel Xeon).", "rev-vdW-DF2 relaxation of a slab in our DFT code (80 atoms): 40 s on 16 vCPUs (Intel Xeon).", "rev-vdW-DF2 single point on a slab in our DFT code, with a search for lower electronic states, 3 runs (80 to 83 atoms): 25 to 485 s each on 16 vCPUs (AMD EPYC, Intel Xeon).", "r²SCAN+rVV10 single point on a slab in our DFT code, with a search for lower electronic states, 2 runs (80 to 83 atoms): 243 to 275 s each on 16 vCPUs (Intel Xeon).", "optB88-vdW single point on a slab in our DFT code, with a search for lower electronic states, 2 runs (80 to 83 atoms): 48 to 275 s each on 16 vCPUs (Intel Xeon).", "RPBE single point on a slab in our DFT code, with a search for lower electronic states, 2 runs (80 to 83 atoms): 28 to 31 s each on 16 vCPUs (AMD EPYC, Intel Xeon).", "searches for saddles and their ends with a learned potential, and not DFT (83 atoms): 6 s on one shared H100.", "rev-vdW-DF2 force constants of an adsorbate by finite differences in our DFT code (83 atoms): 518 s on 16 vCPUs (Intel Xeon)."]}